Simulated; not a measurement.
{"property": "XPS core-level shifts at a defect", "host": "monoclinic HfO₂", "formula": "HfO2", "space_group": "P2_1/c", "defect": "Ti on a site of Hf next to an interstitial F", "symbol": "Ti_Hf–F_i(-1)", "charge": -1, "series": ["Core-level shifts of Ti in monoclinic HfO₂", "Core-level shifts of F in monoclinic HfO₂", "Core-level shifts of the host's atoms around a guest on a site of Hf next to an interstitial F in monoclinic HfO₂"], "method": "Every value is calculated by DFT, and not measured, in the plane-wave PAW program VASP 6.6.1. The cell has 144 sites, on a lattice from r²SCAN in our DFT code, with one mean-value k-point, a cutoff of 410 eV and the PAW files F, Hf_sv_GW, O and Ti_sv. The start is the lowest state of this charge in an earlier search of many sites, shapes and spins, in r²SCAN and HSE06. Its relaxation is in the meta-GGA r²SCAN, as a closed shell. That state's bonds, charges and core levels are used to choose at most three atoms, within 5.5 Å of the defect. On that structure, r²SCAN, the screened hybrid HSE06 and the GGA PBEsol give each one's binding energy as the difference of two total energies (ΔSCF), without and with a whole core hole. Its electron leaves the cell, the valence electrons relax, and the atoms and the other core electrons are held. The hole has no spin, and there is no spin–orbit coupling. Such an energy holds a constant of the PAW file, so only its shift is given, from a reference in the same supercell. Our own code aligns each cell with the perfect one by its far atoms' core levels, and takes out the potential of a charged defect's images, as Kumagai and Oba's point charges (Phys. Rev. B 89, 195205) in the crystal's calculated static permittivity. Bader charges are from critic2, with the smooth valence density summed in the whole density's basins, so they can differ from all-electron ones. The warm-ups start from neutral atoms' density, which in a charged cell draws a harmless warning from VASP's mixer (BRMIX).", "definitions": "A positive shift is to a higher binding energy. It's that between two peaks of one sample, with one Fermi level, in the limit of few defects. A defect that moves the Fermi level also moves all the peaks together, which isn't counted. A charged defect's own potential is counted, with no screening by free carriers or by a nearby defect of the other sign. The initial-state part is from the Kohn–Sham core level in the ground state, and the screening part is the rest, which is negative where the electrons screen the hole better than at the reference. The final state is the one that an SCF with a closed shell reached, and there are no satellites, widths or intensities. Few atoms lie beside a dilute defect, so a shift doesn't show that its peak could be seen. A small v is a vacancy.", "lab_check": "This method missed its lab check, whose mark was a mean miss of 25%. On 36 shifts of a host's atom with one or two known bonds changed, r²SCAN's mean miss was 0.63 eV, or 56% of the measured shifts' mean size (59% in HSE06 and 52% in PBEsol). Of the 34 that were measured at 0.3 eV or more, it gave 33 the right sign and 1 almost no shift, but it gave the smaller shift of Si–H in silicon the wrong sign. All are lines of O, C, Si, Ge or As, so no metal's line was checked, and none was measured at a lone defect in a bulk crystal. They are of the same bond at a surface, at an interface or in a film, where its strain, screening and charge differ. Our shift was too large in 13 of the 14 where our defect was charged (mostly O–H), and too small in 15 of the 22 where it was neutral. On 6 shifts between two forms of a guest, mostly in heavily doped or implanted samples, r²SCAN's mean miss was 2.55 eV (89%), with every sign right. Most of that miss is from two shifts in SiO₂ between forms of opposite charge, which it made about 2.5 times too large.", "known_error": "In our tests in r²SCAN, a cell about twice as large moved 35 shifts at 16 charged defects by a mean 0.02 eV (1.5% of their mean size) and at most 0.08, and 12 shifts at 6 neutral ones by a mean 0.04 eV (6%) and at most 0.15, at a deep defect in silicon. A cutoff of 600 eV with harder PAW files for the light elements moved 20 shifts by a mean 0.01 eV (0.7%). Like atoms' core levels in the perfect cells differ by up to 0.04 eV, and mostly by under 0.01, so a shift of under 0.1 eV means little. Searching 61 defects again, with three times the random moves, found a lower state at 7 of their 183 stable charges (4%).", "lines": [{"line": "Ti 2p", "atom": "Ti1", "which": "the defect's own Ti", "neighbours_in_r²SCAN": "7 O at 1.86 to 2.49 Å", "Bader_charge_in_r²SCAN_e": 2.3, "against": "the line of Ti_Hf(0) in the same crystal", "shift_eV": {"r²SCAN": -0.33, "HSE06": -0.35, "PBEsol": -0.31}, "agreement_between_methods": "The three methods agree on the sign. They span 0.04 eV, or 12% of their mean size.", "parts_in_r²SCAN_eV": {"initial_state": -0.37, "screening": 0.04}, "alignment_and_images_included_in_r²SCAN_eV": -0.13, "reference_sites_in_r²SCAN": [{"neighbours": "7 O at 1.89 to 2.31 Å", "Bader_charge_e": 2.32}]}, {"line": "F 1s", "atom": "F2", "which": "the defect's own F", "neighbours_in_r²SCAN": "3 Hf at 2.18 to 2.35 Å and 6 O at 2.26 to 2.59 Å", "Bader_charge_in_r²SCAN_e": -0.8, "against": "the line of F_O(+1) in the same crystal", "shift_eV": {"r²SCAN": -2.05, "HSE06": -2.1, "PBEsol": -1.95}, "agreement_between_methods": "The three methods agree on the sign. They span 0.15 eV, or 7% of their mean size.", "parts_in_r²SCAN_eV": {"initial_state": -1.86, "screening": -0.19}, "alignment_and_images_included_in_r²SCAN_eV": -0.36, "reference_sites_in_r²SCAN": [{"neighbours": "3 Hf at 2.15 to 2.28 Å and 6 O at 2.48 to 2.77 Å", "Bader_charge_e": -0.79}]}, {"line": "O 1s", "atom": "O15", "which": "the O whose bonds the defect changes most, or one of several such, which is on or near a site of its own, 2.5 Å from the nearest part of the defect", "neighbours_in_r²SCAN": "3 Hf at 2.10 to 2.19 Å and 1 Ti at 2.49 Å", "Bader_charge_in_r²SCAN_e": -1.32, "against": "the line of O on the same kind of site in the perfect crystal", "shift_eV": {"r²SCAN": -0.57, "HSE06": -0.57, "PBEsol": -0.56}, "shift_from_the_mean_line_of_all_its_sites_eV": {"r²SCAN": -0.32, "HSE06": -0.31, "PBEsol": -0.32}, "agreement_between_methods": "The three methods agree on the sign. They span 0.01 eV, or 2% of their mean size.", "parts_in_r²SCAN_eV": {"initial_state": -0.47, "screening": -0.1}, "alignment_and_images_included_in_r²SCAN_eV": -0.17, "reference_sites_in_r²SCAN": [{"is_this_atom's": true, "share": 0.5, "neighbours": "4 Hf at 2.14 to 2.25 Å", "Bader_charge_e": -1.35, "shift_from_the_mean_eV": 0.24}, {"share": 0.5, "neighbours": "3 Hf at 2.04 to 2.14 Å", "Bader_charge_e": -1.29, "shift_from_the_mean_eV": -0.24}]}], "structure_in_r²SCAN": {"shape": "One Ti lies on a 7-fold site of Hf, with 7 O at 1.86 to 2.49 Å. One F lies between the sites, with 3 Hf at 2.18 to 2.35 Å and 6 O at 2.26 to 2.59 Å. Those two atoms are 3.34 Å apart.", "largest_force_eV_per_Å": 0.04, "triplet_above_the_closed_shell_at_this_structure_and_k_point_eV": 3.55, "nearest_and_most_shifted_atoms": {"columns": "atom, x, y and z (Å from the defect's middle), Bader charge (e), and initial-state shift (eV; F 1s, Hf 4f, O 1s and Ti 2p) from its own site in the perfect crystal, or for one of the defect's own atoms from its reference", "rows": ["Ti1 0.069 0.090 1.666 +2.30 -0.37", "F2 -0.069 -0.090 -1.666 -0.80 -1.86", "O3 -1.059 1.297 2.527 -1.19 +0.15", "O4 -1.401 -1.116 1.315 -1.23 +0.13", "O5 -0.800 1.012 0.164 -1.21 -0.27", "O6 1.653 0.960 0.652 -1.32 -0.13", "O7 0.812 -1.476 2.974 -1.33 -0.29", "Hf8 0.985 -0.069 -3.578 +2.67 -0.13", "O9 1.293 0.997 3.237 -1.32 -0.10", "Hf10 0.551 2.026 -1.042 +2.67 +0.01", "O11 0.003 1.705 -3.143 -1.28 -0.44", "Hf12 -2.113 -0.450 -0.567 +2.67 +0.21", "O13 -1.221 -2.184 -1.215 -1.28 -0.32", "O14 1.764 -1.594 -2.252 -1.33 -0.37", "O15 1.272 -1.654 0.350 -1.32 -0.47", "O16 2.219 0.993 -1.976 -1.35 -0.32", "O17 1.703 3.667 -2.212 -1.35 -0.27", "Hf18 3.282 -2.661 -3.215 +2.65 -0.27"]}, "references": {"F_O(+1)": "One F lies on a 3-fold site of O, with 3 Hf at 2.15 to 2.28 Å and 6 O at 2.48 to 2.77 Å. The site of O that holds F is of kind 2 of 2, which has 3 Hf at 2.04 to 2.14 Å in the perfect crystal.", "Ti_Hf(0)": "One Ti lies on a 7-fold site of Hf, with 7 O at 1.89 to 2.31 Å."}, "primitive_cell_Å": ["5.1136 0.0000 -0.0068", "0.0000 5.1816 0.0000", "-0.8647 0.0000 5.2237"], "supercell_matrix": [[-1, 2, -1], [1, 2, 1], [2, -1, -1]], "nearest_image_Å": 12.4}, "run_times": ["r²SCAN relaxation in VASP, with core levels and a triplet's single point, 2 runs (144 to 145 atoms): 769 to 1,187 s each on 16 vCPUs (AMD EPYC, Intel Xeon).", "r²SCAN relaxation of the perfect cell in VASP, with core levels and Bader charges (144 atoms): 341 s on 16 vCPUs (AMD EPYC).", "r²SCAN relaxation in VASP, with core levels, a triplet's single point and Bader charges (144 atoms): 707 s on 16 vCPUs (AMD EPYC).", "r²SCAN single point in VASP, and its Bader charges in critic2, 4 runs (144 to 145 atoms): 274 to 404 s each on 16 vCPUs (AMD EPYC, Intel Xeon).", "r²SCAN single points without a core hole and with each, in VASP, from a semilocal warm-up, 4 runs (144 to 145 atoms): 468 to 1,783 s each on 16 vCPUs (AMD EPYC).", "HSE06 single point without a core hole, in VASP, from a semilocal warm-up, 4 runs (144 to 145 atoms): 1,096 to 2,131 s each on 16 vCPUs (AMD EPYC, Intel Xeon).", "HSE06 single point with a core hole, in VASP, from a semilocal warm-up, 7 runs (144 to 145 atoms): 1,254 to 13,012 s each on 16 vCPUs (AMD EPYC, Intel Xeon).", "PBEsol single points without a core hole and with each, in VASP, from a semilocal warm-up, 4 runs (144 to 145 atoms): 345 to 947 s each on 16 vCPUs (AMD EPYC).", "PBEsol single point without a core hole, in VASP, from a semilocal warm-up (144 atoms): 222 s on 16 vCPUs (AMD EPYC)."]}